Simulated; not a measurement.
{"material": "amorphous SiO₂/largely crystalline HfO₂ with an oxide layer of La, at 3.6×10¹⁴ cations/cm²", "family": "thinner and thicker dipole layers between amorphous silica and largely crystalline hafnia", "design": {"dopant": "La", "codopant": null, "share": 50, "cations": 4}, "added_cations_1e14_per_cm2": {"La": 3.63}, "method": "Learned potentials made this structure. NEP89 quenched the two films, and PET-MAD relaxed them, and then, with every mass set to 25 u, melted the middle of the stack at 5000 K, held it at 3200 K for 4.5 ps, cooled it to 1400 K in 9 ps and then to 100 K, and relaxed it. r²SCAN at 500 eV (PAW, Γ point, dipole correction) then relaxed it for up to 12 steps, towards 0.12 eV/Å. Atoms tagged 0 stayed where the potentials put them, and those tagged 2 moved as one body. The undoped stacks' and crystalline oxides' values were calculated beforehand in the DFT code, with the same PAW files. A threshold shift is the vacuum step of a blank, which is the same stack with a layer of HfO₂, less this stack's. The blank's layer has as many cations as this one. What HSE06 adds to the blank is taken from a blank with eight. No cell was tested for whether bonds still join the silica to the hafnia.", "check_against_measurements": "At this dose the method failed its check. With La, Al and Y, mean shifts from the blank were 0.165 V off, where predicting no shift gives 0.166, though the three came out in the measured order. From the stack with no layer, which wasn't the check's zero, they were 0.05 V off. The measured values were interpolated or scaled from other doses, and the other elements and quantities are unchecked at this one. Measured with La alone, in other stacks: −55 mV for each 10¹⁴/cm² (Suarez-Segovia et al., IEEE Electron Device Letters), and −0.35 V from a cap of unknown dose (Sato et al., VLSI Symposium 2008).", "limits": "There is no silicon channel, gate metal or fixed charge, and the layer was put at the interface by hand. The potentials have no explicit long-range electrostatics. PET-MAD's energies favour large dipoles more than r²SCAN's do, so it probably exaggerates differences between layers. The slab's free faces can set its gap. The melt's height is fixed by an assumed volume for each oxide, which the added thickness mostly repeats.", "note": "This is one small glass. Its step scatters from glass to glass by 0.6 to 1.2 V, depending on the layer, so only the mean of many is a prediction. A state's shares are as the DFT code divides it among the atoms, and another division would give other shares.", "zero_of_the_shifts": "The blank only adds HfO₂ to HfO₂, which should shift nothing, yet its vacuum step lies 0.21 ± 0.05 V from that of the stack with no layer, for an unknown cause. So the zero of these shifts is unsure by about that much, and those from the blank were mostly more negative than the measured ones.", "threshold_shift_of_all_cells_V": {"mean": -0.358, "standard_error": 0.069, "cells": 128, "mean_from_the_stack_with_no_layer": -0.145}, "r2SCAN": {"vacuum_step_hafnia_less_silica_eV": -1.485, "slab_gap_eV": 4.066, "highest_filled_state_shares": {"Si": 0.0, "O": 0.94, "Hf": 0.05, "La": 0.01}, "lowest_empty_state_shares": {"Si": 0.01, "O": 0.5, "Hf": 0.45, "La": 0.04}, "threshold_shift_V": -0.679, "largest_force_left_eV_per_angstrom": 0.052, "dopants": {"La": {"effective_coordination_number": 5.39, "oxygen_bond_angstrom": 2.409, "share_of_its_oxygens_on_Si": 0.54, "share_of_its_oxygens_on_Hf": 0.62}}, "Si_O_Si_bridges": 43, "oxygens_on_one_Si": 11, "O_O_bonds": 0}, "structure_from_the_learned_potentials": {"cell_angstrom": [10.5, 10.5, 28.0], "elements": "Si Si O O Si O Si O O O O O Si O O O Si O O O O Si O O Si O O O O O Si O O O O O O Si O O Si O O O Si O O O O O O Si O Si O O O Si O Si Si O Si Si Si Si Si O Si O Si O O O O Hf O Hf O O Hf O O Hf Hf Hf O Hf Hf O Hf O O O O O O O O Hf Hf O O O Hf Hf O Hf O O O O O Hf O O Hf Hf O O O Hf O O O O O Hf O O O Hf Hf O O O O Hf Hf Hf O O O O La O La La La O O O O O", "tags": "1110110010101001010011110011100110001110111001110010000001111010000001102221222211111211211112222121222122122211211222111121112111222122112121211111111111", "positions_angstrom": [[9.002, 5.414, 12.724], [0.599, 3.73, 11.636], [9.363, 7.566, 10.077], [8.092, 8.083, 7.742], [0.092, 2.401, 9.001], [3.486, 5.146, 15.064], [3.524, 4.917, 7.767], [3.116, 3.634, 6.823], [2.2, 9.787, 10.428], [4.098, 6.416, 5.275], [4.471, 3.201, 11.441], [0.769, 2.7, 5.846], [9.948, 7.823, 11.541], [2.774, 8.664, 6.245], [2.64, 6.227, 7.408], [4.852, 10.209, 10.768], [5.498, 5.743, 5.908], [0.143, 3.607, 10.117], [1.29, 6.825, 5.32], [4.812, 10.078, 5.839], [4.013, 7.964, 9.835], [3.553, 4.392, 10.911], [8.068, 5.145, 11.449], [4.895, 0.098, 13.459], [6.309, 0.128, 6.034], [5.06, 5.32, 7.414], [4.006, 5.869, 11.522], [6.265, 4.162, 10.024], [3.348, 4.576, 9.335], [6.863, 2.955, 7.477], [2.055, 2.389, 6.802], [5.185, 1.968, 9.33], [1.084, 7.492, 14.926], [10.346, 6.828, 7.661], [1.585, 2.335, 8.361], [8.13, 5.674, 8.755], [1.104, 7.594, 11.603], [5.497, 9.74, 12.229], [6.522, 2.215, 12.159], [6.619, 6.899, 5.852], [1.409, 9.26, 11.718], [10.213, 9.454, 11.75], [4.806, 5.558, 17.218], [3.594, 10.123, 8.274], [2.75, 7.057, 6.014], [7.456, 1.882, 9.865], [10.121, 1.071, 9.706], [5.024, 8.137, 12.274], [6.418, 1.572, 5.274], [9.166, 7.465, 5.42], [1.138, 1.77, 15.399], [3.431, 10.082, 6.668], [10.021, 4.987, 5.909], [7.791, 7.989, 6.134], [2.642, 0.963, 6.304], [6.151, 4.342, 5.3], [6.517, 0.387, 7.619], [4.86, 7.169, 10.976], [7.124, 9.803, 12.392], [3.698, 9.577, 9.79], [5.892, 2.686, 10.671], [9.66, 3.036, 7.83], [7.216, 5.419, 10.101], [9.029, 7.041, 8.581], [10.364, 6.546, 6.05], [6.956, 3.012, 5.844], [6.589, 1.735, 8.504], [8.534, 3.008, 5.447], [9.867, 3.431, 6.255], [0.031, 2.557, 12.56], [5.038, 5.339, 15.555], [7.341, 9.453, 5.581], [5.983, 7.386, 22.719], [8.375, 9.135, 20.712], [3.175, 0.386, 22.667], [5.494, 2.214, 13.963], [5.654, 2.136, 20.908], [9.792, 0.382, 21.198], [5.982, 0.387, 22.72], [3.125, 9.137, 20.71], [3.242, 5.51, 18.549], [7.259, 7.088, 18.214], [3.774, 1.746, 16.836], [2.439, 3.304, 15.602], [9.91, 2.795, 14.723], [7.126, 9.135, 22.297], [1.589, 9.354, 16.906], [8.678, 2.142, 18.395], [4.541, 7.386, 21.193], [6.76, 9.483, 17.363], [2.941, 2.138, 18.649], [0.041, 5.178, 12.183], [2.072, 9.642, 13.078], [5.654, 5.635, 20.907], [3.125, 2.137, 20.71], [0.733, 0.383, 22.723], [3.125, 5.639, 20.711], [4.189, 3.798, 19.184], [8.423, 3.887, 22.672], [0.474, 7.618, 16.735], [1.878, 5.633, 22.298], [5.982, 3.887, 22.721], [0.403, 9.135, 20.91], [1.831, 0.536, 18.834], [7.128, 5.635, 22.298], [1.878, 2.134, 22.298], [6.267, 1.065, 15.447], [7.127, 2.135, 22.298], [0.733, 3.884, 22.726], [3.173, 3.886, 22.666], [9.806, 5.942, 16.885], [1.955, 7.057, 18.095], [8.374, 2.137, 20.713], [2.796, 9.301, 18.491], [0.984, 4.25, 14.674], [3.174, 7.386, 22.669], [9.79, 7.384, 21.198], [4.542, 3.887, 21.194], [4.369, 0.418, 19.051], [9.382, 3.925, 19.06], [9.13, 2.546, 16.539], [8.806, 5.797, 18.488], [0.402, 5.634, 20.911], [8.908, 1.08, 14.072], [8.767, 4.45, 13.957], [2.209, 3.88, 17.619], [0.402, 2.134, 20.913], [5.509, 0.684, 17.329], [4.363, 7.417, 18.988], [6.778, 1.862, 18.208], [0.734, 7.384, 22.723], [1.879, 9.133, 22.297], [9.79, 3.884, 21.199], [9.73, 7.492, 19.062], [8.424, 7.386, 22.672], [8.424, 0.384, 22.67], [4.25, 9.297, 16.958], [5.531, 7.642, 17.321], [4.542, 0.387, 21.195], [8.456, 9.04, 18.451], [5.653, 9.137, 20.907], [9.313, 0.308, 18.954], [8.374, 5.638, 20.713], [2.179, 4.106, 11.731], [7.82, 9.877, 14.79], [9.124, 7.108, 12.758], [8.795, 1.041, 11.572], [2.662, 10.454, 15.058], [1.994, 6.131, 13.531], [5.776, 4.031, 14.956], [6.283, 6.733, 10.36], [3.574, 2.313, 14.25], [5.683, 6.856, 15.413], [9.296, 8.862, 16.667]]}, "structure_after_r2SCAN": {"cell_angstrom": [10.5, 10.5, 28.0], "elements": "Si Si O O Si O Si O O O O O Si O O O Si O O O O Si O O Si O O O O O Si O O O O O O Si O O Si O O O Si O O O O O O Si O Si O O O Si O Si Si O Si Si Si Si Si O Si O Si O O O O Hf O Hf O O Hf O O Hf Hf Hf O Hf Hf O Hf O O O O O O O O Hf Hf O O O Hf Hf O Hf O O O O O Hf O O Hf Hf O O O Hf O O O O O Hf O O O Hf Hf O O O O Hf Hf Hf O O O O La O La La La O O O O O", "tags": "1110110010101001010011110011100110001110111001110010000001111010000001102221222211111211211112222121222122122211211222111121112111222122112121211111111111", "positions_angstrom": [[9.029, 5.544, 12.695], [0.622, 3.879, 11.569], [9.352, 7.61, 10.056], [8.092, 8.083, 7.742], [0.112, 2.467, 9.007], [3.595, 5.366, 14.949], [3.524, 4.917, 7.767], [3.116, 3.634, 6.823], [2.218, 9.91, 10.412], [4.098, 6.416, 5.275], [4.497, 3.24, 11.444], [0.769, 2.7, 5.846], [9.958, 7.911, 11.498], [2.774, 8.664, 6.245], [2.64, 6.227, 7.408], [4.897, 10.247, 10.732], [5.498, 5.743, 5.908], [0.192, 3.734, 10.045], [1.29, 6.825, 5.32], [4.812, 10.078, 5.839], [3.98, 8.006, 9.869], [3.594, 4.447, 10.909], [8.052, 5.234, 11.461], [4.826, 0.248, 13.367], [6.309, 0.128, 6.034], [5.06, 5.32, 7.414], [4.071, 5.916, 11.52], [6.248, 4.239, 10.016], [3.362, 4.594, 9.336], [6.863, 2.955, 7.477], [2.055, 2.389, 6.802], [5.191, 2.006, 9.327], [1.209, 7.65, 14.86], [10.346, 6.828, 7.661], [1.585, 2.335, 8.361], [8.13, 5.674, 8.755], [1.114, 7.71, 11.517], [5.496, 9.826, 12.225], [6.594, 2.325, 12.114], [6.619, 6.899, 5.852], [1.392, 9.375, 11.669], [10.194, 9.545, 11.697], [4.936, 5.762, 17.075], [3.594, 10.123, 8.274], [2.75, 7.057, 6.014], [7.468, 1.941, 9.841], [10.155, 1.16, 9.757], [5.036, 8.215, 12.284], [6.418, 1.572, 5.274], [9.166, 7.465, 5.42], [1.238, 1.99, 15.361], [3.431, 10.082, 6.668], [10.021, 4.987, 5.909], [7.791, 7.989, 6.134], [2.642, 0.963, 6.304], [6.151, 4.342, 5.3], [6.517, 0.387, 7.619], [4.886, 7.244, 10.982], [7.114, 9.907, 12.429], [3.707, 9.624, 9.795], [5.918, 2.751, 10.638], [9.66, 3.036, 7.83], [7.209, 5.488, 10.102], [9.029, 7.041, 8.581], [10.364, 6.546, 6.05], [6.956, 3.012, 5.844], [6.589, 1.735, 8.504], [8.534, 3.008, 5.447], [9.867, 3.431, 6.255], [0.05, 2.714, 12.496], [5.157, 5.533, 15.416], [7.341, 9.453, 5.581], [6.128, 7.584, 22.58], [8.521, 9.333, 20.573], [3.321, 0.583, 22.528], [5.525, 2.37, 13.862], [5.799, 2.334, 20.769], [9.938, 0.58, 21.058], [6.128, 0.584, 22.581], [3.271, 9.334, 20.571], [3.392, 5.702, 18.425], [7.404, 7.287, 18.056], [3.909, 1.95, 16.708], [2.535, 3.524, 15.502], [10.017, 2.953, 14.653], [7.272, 9.333, 22.158], [1.724, 9.546, 16.807], [8.792, 2.326, 18.3], [4.686, 7.584, 21.054], [6.905, 9.683, 17.237], [3.079, 2.333, 18.516], [0.046, 5.327, 12.082], [2.024, 9.728, 13.046], [5.799, 5.833, 20.768], [3.27, 2.335, 20.571], [0.879, 0.58, 22.584], [3.27, 5.837, 20.572], [4.347, 3.998, 19.044], [8.569, 4.084, 22.532], [0.624, 7.809, 16.665], [2.024, 5.831, 22.159], [6.128, 4.085, 22.582], [0.549, 9.332, 20.771], [1.986, 0.73, 18.717], [7.273, 5.833, 22.159], [2.024, 2.331, 22.158], [6.33, 1.211, 15.294], [7.273, 2.332, 22.159], [0.878, 4.082, 22.586], [3.319, 4.083, 22.527], [9.961, 6.122, 16.769], [2.115, 7.273, 18.018], [8.52, 2.334, 20.574], [2.953, 9.491, 18.363], [1.08, 4.437, 14.56], [3.32, 7.584, 22.53], [9.936, 7.581, 21.059], [4.687, 4.084, 21.054], [4.517, 0.612, 18.918], [9.522, 4.114, 18.934], [9.226, 2.736, 16.455], [8.935, 5.975, 18.342], [0.548, 5.831, 20.772], [9.046, 1.214, 14.038], [8.841, 4.6, 13.945], [2.336, 4.097, 17.524], [0.548, 2.332, 20.774], [5.636, 0.877, 17.187], [4.539, 7.607, 18.855], [6.9, 2.058, 18.061], [0.88, 7.581, 22.583], [2.025, 9.33, 22.158], [9.936, 4.081, 21.06], [9.867, 7.679, 18.924], [8.569, 7.584, 22.533], [8.57, 0.582, 22.531], [4.394, 9.483, 16.814], [5.675, 7.835, 17.17], [4.688, 0.585, 21.056], [8.586, 9.223, 18.336], [5.798, 9.334, 20.768], [9.445, 0.494, 18.817], [8.52, 5.835, 20.574], [2.204, 4.216, 11.711], [7.969, 9.99, 14.767], [9.144, 7.23, 12.738], [8.815, 1.147, 11.577], [2.746, 10.668, 14.938], [2.05, 6.288, 13.417], [5.857, 4.192, 14.842], [6.301, 6.825, 10.337], [3.614, 2.507, 14.152], [5.842, 7.03, 15.271], [9.439, 9.047, 16.557]]}, "run_times": ["melt and quench of 2 cells with the learned potential PET-MAD, 64 runs (154 atoms): 1,943 to 4,357 s each on 4 vCPUs (AMD EPYC, Intel Xeon).", "r²SCAN relaxation, 128 runs (154 atoms): 103 to 865 s each on 16 vCPUs (AMD EPYC, Intel Xeon).", "HSE06 single point, 4 runs (154 atoms): 361 to 417 s each on 16 vCPUs (AMD EPYC)."]}